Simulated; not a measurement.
{"formula": "Na3Cr2SbTe6", "space_group": "C2/m", "property": "Bader charges", "method": {"name": "r²SCAN+rVV10, with Bader's analysis of the density", "program": "our DFT code", "known_error": "In our tests on over 100 crystals, our DFT code's and VASP's mean charges of an element differed by 0.01 e in the median, and by about 0.3 e at most, in perchlorates, where our DFT code's match a calculation with all the electrons."}, "notes": ["A Bader charge is not an oxidation state: in a salt it's usually smaller, and in an alloy it also counts how the atoms share the space.", "Our own script averages the atoms' charges, and gives any maximum of the density on a bond between two like atoms of a non-metal or metalloid to those atoms.", "The values leave out spin–orbit coupling.", "The remaining notes are on the crystal's structure and ground state.", "r²SCAN+rVV10 can choose the wrong magnetic order, or give one to a crystal that really has none."], "caution": "The crystal's structure or ground state is in some doubt; see the notes after the results.", "values": {"mean_charges_e": {"Na": 0.84, "Cr": 1.06, "Sb": 0.72, "Te": -0.89}, "mean_basin_volumes_Å3": {"Na": 10.2, "Cr": 12.7, "Sb": 23.7, "Te": 41.9}}, "structure": {"cell": {"a": 7.19, "b": 12.459, "c": 7.779, "beta": 108.06}, "sites": [["Na", "2a", 0, 0, 0], ["Na", "4g", 0, 0.3438, 0], ["Cr", "4h", 0, 0.1675, 0.5], ["Sb", "2d", 0, 0.5, 0.5], ["Te", "4i", 0.2124, 0, 0.7108], ["Te", "8j", 0.2494, 0.1792, 0.2869]], "relaxed_in": "r²SCAN+rVV10", "starting_structure": "a calculated one from the Alexandria database"}, "ground_state": {"method": "r²SCAN+rVV10", "program": "our DFT code", "energy_above_hull_meV_per_atom": 26, "magnetic_order": "ferromagnetic"}, "notes_on_the_results": {"notes": ["The remaining notes are on the crystal's structure and ground state.", "Calculated moments can open a gap as narrow as this crystal's in one that is really a metal, as r²SCAN's do in TaSe₂, though a real gap may also be wider."]}, "run_times": {"this_property": ["Our DFT code, r²SCAN+rVV10 single point with Bader charges (12 atoms, 160 k-points, spin-polarised): 59 s on 16 vCPUs (Intel Xeon)."]}}